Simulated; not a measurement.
{"formula": "Eu3GdV4O16", "space_group": "C222", "property": "Bader charges", "method": {"name": "r²SCAN, with Bader's analysis of the density", "program": "our DFT code", "known_error": "In our tests on over 100 crystals, our DFT code's and VASP's mean charges of an element differed by 0.01 e in the median, and by about 0.3 e at most, in perchlorates, where our DFT code's match a calculation with all the electrons."}, "notes": ["A Bader charge is not an oxidation state: in a salt it's usually smaller, and in an alloy it also counts how the atoms share the space.", "Our own script averages the atoms' charges, and gives any maximum of the density on a bond between two like atoms of a non-metal or metalloid to those atoms.", "The remaining notes are on the crystal's structure and ground state.", "r²SCAN puts Eu's filled 4f levels too high, which narrows the gap of a compound of divalent Eu or closes it, and its volume can be 5% too small. It also binds trivalent Eu too weakly, by about 0.6 eV for each Eu atom beyond its usual error, in our test against measurement.", "Beside the open 4f shell of trivalent Ce, Eu or Yb, the gap in r²SCAN usually opens at the 4f levels, and was 4 to 8 times too narrow in our tests on five oxides.", "r²SCAN can choose the wrong magnetic order, or give one to a crystal that really has none."], "caution": "The crystal's structure or ground state is in some doubt; see the notes after the results.", "structure": {"cell": {"a": 6.355, "b": 10.274, "c": 10.2}, "sites": [["Eu", "2a", 0, 0, 0], ["Eu", "4k", 0.25, 0.25, 0.2505], ["Gd", "2c", 0.5, 0, 0.5], ["V", "2b", 0, 0.5, 0], ["V", "2d", 0, 0, 0.5], ["V", "4k", 0.25, 0.25, 0.7495], ["O", "8l", 0.0799, 0.3408, 0.6576], ["O", "8l", 0.078, 0.1605, 0.8413], ["O", "8l", 0.1715, 0.4102, 0.0919], ["O", "8l", 0.1722, 0.0902, 0.4089]], "relaxed_in": "r²SCAN", "starting_structure": "a guess, made by putting other elements into another crystal's structure, and relaxing or resizing it with learned potentials"}, "values": {"mean_charges_e": {"Eu": 2.21, "Gd": 2.25, "V": 2.26, "O": -1.12}, "mean_basin_volumes_Å3": {"Eu": 14.5, "Gd": 14.0, "V": 7.5, "O": 15.4}}, "ground_state": {"method": "r²SCAN", "program": "our DFT code", "energy_above_hull_meV_per_atom": 0, "magnetic_order": "ferrimagnetic", "kind_of_order_is_decided_in_this_method": false}, "notes_on_the_results": {"notes": ["The remaining notes are on the crystal's structure and ground state.", "Its Eu has a moment of about 6 μB, which marks it as trivalent, or nearly so. The real trivalent ion has no moment in its ground state, since its orbital moment, which is left out here, cancels its spin. r²SCAN also puts its one empty majority-spin 4f level at or just above the Fermi level, which closes any real gap or makes it far too narrow.", "The magnetic order is undecided, since the lowest states are too close to rank with confidence."]}, "run_times": {"this_property": ["Our DFT code, r²SCAN single point with Bader charges (24 atoms, 144 k-points, spin-polarised): 5.8 min on 16 vCPUs (Intel Xeon)."]}}